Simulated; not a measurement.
{"material": "amorphous Si₆₈H₂₀N₁₂ at 2.341 g/cm³", "nominal_atomic_percent": {"H": 20.0, "N": 12.0, "Si": 68.0}, "how_its_cells_were_made": "Learned potentials (NEPs) cooled 6 melts of about 116 atoms (starting temperature 2700 to 3100 K) at 5.9 to 27 K/ps, at the stated density. Of several coolings of each, the amorphous one of lowest energy was annealed by the learned potential PET-MAD. The amorphous ones were 6 from NEP89. VASP, in r²SCAN+rVV10 without spin, then relaxed each glass's atoms at 0 K. Springs hindered gas molecules from forming while it was hot. The density is an input. So fast a quench leaves far more dangling bonds than a real film has, and the composition may really crystallise or unmix.", "cell": "Number 2 of 6. One cell's values scatter about the glass's.", "atoms_in_the_cell": {"H": 22, "N": 14, "Si": 77}, "structure": {"method": "A learned potential's quench, last relaxed in r²SCAN+rVV10 by our DFT code.", "cubic_cell_side_angstrom": 11.909, "positions_angstrom": {"H": [[11.55, 2.36, 9.07], [1.02, 2.36, 11.42], [7.6, 4.01, 10.85], [3.65, 3.93, 4.15], [8.77, 3.35, 4.66], [10.04, 3.58, 8.19], [1.68, 0.94, 2.14], [9.14, 1.43, 8.58], [1.7, 1.25, 9.6], [1.81, 4.36, 10.34], [9.74, 2.44, 2.63], [3.28, 3.44, 9.02], [4.68, 2.55, 6.27], [9.39, 1.19, 6.19], [5.34, 2.58, 9.96], [7.73, 3.29, 9.21], [10.58, 3.25, 10.72], [0.13, 2.13, 1.96], [2.47, 6.74, 0.34], [10.99, 1.12, 10.85], [9.47, 6.6, 1.86], [3.42, 2.03, 10.99]], "N": [[7.79, 5.08, 3.03], [9.3, 4.25, 0.79], [10.9, 4.9, 3.04], [10.42, 5.82, 10.55], [6.39, 4.34, 5.4], [0.16, 4.65, 0.47], [6.78, 0.79, 9.54], [7.39, 10.91, 11.61], [7.13, 2.05, 7.01], [5.67, 1.25, 0.18], [0.25, 7.14, 1.78], [1.84, 4.89, 2.61], [5.56, 4.27, 8.0], [8.44, 1.63, 11.56]], "Si": [[2.83, 3.88, 1.6], [4.29, 9.25, 0.2], [1.47, 3.75, 11.66], [7.89, 0.23, 3.82], [6.12, 2.63, 1.2], [9.02, 6.27, 9.6], [10.16, 11.6, 3.47], [1.64, 9.22, 5.98], [0.42, 7.37, 5.29], [11.8, 2.13, 5.08], [10.59, 4.46, 11.56], [1.81, 7.33, 9.26], [4.67, 3.77, 9.41], [9.14, 10.63, 11.38], [5.92, 3.25, 6.66], [4.96, 9.57, 9.72], [6.98, 6.64, 10.58], [8.21, 8.83, 3.96], [4.94, 9.74, 6.13], [11.62, 11.3, 8.0], [3.93, 1.03, 0.08], [7.74, 1.93, 8.65], [7.95, 0.76, 6.13], [9.62, 5.63, 5.9], [7.04, 0.64, 11.24], [6.76, 10.31, 3.03], [2.8, 5.17, 4.03], [7.43, 3.79, 4.15], [3.34, 7.24, 11.13], [10.44, 7.81, 6.56], [4.17, 11.62, 7.35], [5.99, 7.72, 8.8], [1.53, 2.64, 6.63], [8.04, 3.26, 0.15], [11.63, 7.07, 10.24], [11.3, 11.78, 5.58], [4.7, 10.51, 3.93], [0.72, 1.51, 8.51], [7.48, 7.68, 0.68], [2.95, 0.95, 5.76], [6.4, 1.92, 3.33], [6.07, 11.4, 8.67], [1.56, 9.93, 2.71], [0.69, 10.51, 0.58], [3.01, 10.63, 9.1], [3.0, 1.62, 2.12], [5.9, 6.0, 5.51], [9.43, 9.8, 5.72], [10.72, 1.46, 2.09], [10.04, 9.38, 2.75], [6.93, 8.76, 6.96], [10.15, 8.2, 8.83], [9.36, 5.18, 2.26], [9.7, 10.46, 9.1], [3.67, 8.88, 2.59], [1.26, 9.47, 8.25], [4.95, 5.51, 10.95], [1.32, 5.16, 5.81], [0.09, 8.2, 3.17], [5.01, 5.91, 7.64], [3.53, 7.93, 5.82], [7.9, 7.19, 5.5], [4.45, 6.89, 3.8], [8.06, 10.73, 7.49], [6.52, 9.81, 0.75], [9.62, 8.69, 0.57], [0.33, 5.42, 2.01], [11.91, 8.17, 0.36], [4.98, 4.63, 1.17], [9.98, 0.8, 11.88], [6.48, 6.12, 2.32], [2.75, 6.3, 7.38], [1.51, 11.16, 4.76], [11.18, 4.34, 4.68], [4.32, 0.93, 3.88], [9.18, 4.76, 7.87], [2.81, 10.94, 11.42]]}}, "density": {"method": "It's an input.", "g_per_cm3": 2.34}, "pressure": {"method": "The static pressure at that density, in r²SCAN+rVV10 by our DFT code.", "known_error": "It was within 1.5 GPa of VASP's in 19 films. It depends on the quench, and isn't a prediction of a deposited film's stress.", "gpa": 3.0}, "thermal_conductivity": {"method": "Calculated by the harmonic theory of Allen and Feldman, in r²SCAN+rVV10 without spin, by our plane-wave PAW DFT code. That relaxed the cell's atoms again at its volume, to 0.003 eV/Å, and found its force constants by perturbation theory, at 500 eV and the k-point (¼, ¼, ¼). They were interpolated to 4×4×4 wavevectors. The long-ranged forces of the Born charges are left out in this cell, where the filled and empty levels at that k-point, which may be a defect's, lie within 0.5 eV, and the levels there are smeared by 0.05 eV. A mode's diffusivity sums its couplings to the others by the heat flux, and we gave that sum's delta function a Gaussian's standard deviation of 1.2 meV, which is four spacings of the lower half of the modes. The modes have Bose–Einstein statistics, and the structure is frozen at every temperature. Anharmonicity, the long free paths of sound waves, any electrons' heat and a film's interfaces are left out.", "known_error": "It failed its check, and can read far too low. For 17 films of silicon nitride, silicon and carbon at room temperature, it gave a median 0.7 of the measured value, and 0.4 to 1.0 for eight in ten. It told them apart no better than one constant does. Hydrogenated silicon came out at a third of the measured value, and a bulk diamond-like carbon at under a tenth. Three carbon films read 0.8 to 1.5 at room temperature, and 0.4 to 0.9 at 100 K.", "cautions": ["Some of these results are doubtful; see the notes after them."], "at_300_k_w_per_m_k": 0.636, "along_x_y_and_z_at_300_k_w_per_m_k": [0.605, 0.62, 0.683], "by_temperature_w_per_m_k": {"100 K": 0.38, "150 K": 0.496, "200 K": 0.566, "250 K": 0.608, "300 K": 0.636, "400 K": 0.668, "500 K": 0.685, "600 K": 0.695}, "notes_on_the_results": {"cautions": ["In this cell, halving or doubling the Gaussian changes the value at 100 K by 11%."]}}, "run_times": ["r²SCAN+rVV10 relaxation, perturbation theory and Allen–Feldman sums in our DFT code (113 atoms): 731 s on 16 vCPUs (AMD EPYC)."]}